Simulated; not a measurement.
{"formula": "Mn2GeS4", "space_group": "Pnma", "property": "relaxed structure and formation energy", "method": {"name": "r²SCAN", "program": "dft", "known_error": "On compounds other than oxides and halides in our tests, it missed measured formation enthalpies by 0.06 eV per atom and volumes by 1.6% on average. Its competing phases and elements may have used any of our builds. Put on one zero, their energies agreed within 0.13 meV per atom in nine of ten, but about one magnetic run in fifty ended in another state."}, "notes": ["The hull is built from a list of measured and predicted phases of these elements, in the same method. Most of those were relaxed by a learned potential and then loosely by DFT, which in a few left the potential's cell as it was.", "In our tests the cohesive energies of 22 transition metals missed by 0.4 eV per atom on average, and a compound carries its elements' errors in proportion.", "A label such as Mn1 counts that element's sites, in the structure's order.", "Our list of phases has no other structure of this formula, so none was compared.", "r²SCAN can choose the wrong magnetic order, or give one to a crystal that really has none."], "caution": "Some of these results are doubtful; see the notes after them.", "values": {"formation_energy_eV_per_atom": -0.814, "energy_above_hull_meV_per_atom": 0, "cohesive_energy_eV_per_atom": 3.98, "band_gap_eV": 1.12, "gap_is_direct": false, "least_direct_gap_eV": 1.14, "density_g_per_cm3": 3.64, "volume_Å3_per_atom": 20.24, "magnetic_order": "antiferromagnetic", "kind_of_order_is_decided_in_this_method": true, "net_moment_μB_per_formula_unit": 0.0, "dimensions_of_bonding": 3, "is_polar": false, "nearest_neighbours_Å": {"Ge–S": 2.19, "Mn–S": 2.51}, "neighbours": {"Mn1": "6 S (4 at 2.57 and 2 at 2.61 Å) [MnS₆ octahedron, angles 84 to 96°]", "Mn2": "6 S at 2.51 to 2.67 Å [MnS₆ octahedron, angles 81 to 100°]", "Ge": "4 S (1 at 2.19, 2 at 2.23 and 1 at 2.24 Å) [GeS₄ tetrahedron, angles 102 to 116°]", "S1": "1 Ge at 2.19 Å and 3 Mn (2 at 2.57 and 1 at 2.61 Å)", "S2": "1 Ge at 2.24 Å and 3 Mn (1 at 2.51 and 2 at 2.57 Å)", "S3": "1 Ge at 2.23 Å and 3 Mn (1 at 2.57, 1 at 2.61 and 1 at 2.67 Å)"}, "shortest_distances_of_other_pairs_Å": {"Mn–Ge": 3.31, "Mn–Mn": 3.7}, "lowest_mixture_of_other_formulas": [{"formula": "MnS", "space_group": "F-43m", "share_of_atoms": 0.571, "formation_energy_eV_per_atom": -1.12, "structure_is_from": "the Materials Project"}, {"formula": "GeS2", "space_group": "P2_1/c", "share_of_atoms": 0.429, "formation_energy_eV_per_atom": -0.402, "structure_is_from": "the Materials Project"}], "energy_above_that_mixture_meV_per_atom": -2}, "measured": ["The calculation began from the structure of COD 1008109 (Solid State Communications, 1969, doi:10.1016/0038-1098(69)90583-3).", "Measured: density 3.59 g/cm³ (orthorhombic, calculated from X-ray cell).", "Measured: density 3.59 g/cm³ (olivine, X-ray density).", "Measured: volume 20.55 Å³/atom (diffraction)."], "structure": {"cell": {"a": 12.717, "b": 7.403, "c": 6.021}, "sites": [["Mn", "4a", 0, 0, 0], ["Mn", "4c", 0.2713, 0.25, -0.0067], ["Ge", "4c", 0.0895, 0.25, 0.4146], ["S", "4c", 0.0927, 0.25, 0.7789], ["S", "4c", 0.4298, 0.25, 0.2426], ["S", "8d", 0.1677, 0.0157, 0.2495]], "relaxed_in": "r²SCAN", "before_relaxation": {"source": "a measured one from the Crystallography Open Database", "space_group": "Pnma", "cell": {"a": 12.796, "b": 7.454, "c": 6.034}, "sites": [["Mn", "4a", 0, 0, 0], ["Mn", "4c", 0.234, 0.25, 0.004], ["Ge", "4c", 0.092, 0.25, 0.411], ["S", "4c", 0.095, 0.25, 0.768], ["S", "4c", 0.434, 0.25, 0.257], ["S", "8d", 0.178, 0.014, 0.257]]}}, "notes_on_the_results": {"notes": ["DFT reaches this structure both by itself and after a learned potential has taken the relaxation's first steps. No distortion of lower symmetry was looked for, except any that an order of spins or orbitals brings, so the crystal may be unstable against one.", "The crystal's relaxation moved far from the starting structure.", "An atom of Mn has a shortest bond of 2.51 Å, against 2.28 in the starting structure. So it may have ended in a higher spin state than the real crystal's, and then the structure, moments and gap aren't the real one's.", "Through its 6 S, Mn1 shares edges with 4 Mn and 2 Ge, and corners with 4 Mn (Mn–S–Mn 123 to 130°) and 2 Ge. Through its 6 S, Mn2 shares edges with 2 Mn and 1 Ge, and corners with 8 Mn (Mn–S–Mn 123 to 133°) and 4 Ge. Through its 4 S, Ge shares edges with 3 Mn, and corners with 6 Mn.", "The formation energy is relative to antiferromagnetic δ-Mn (lower in r²SCAN than its usual form), diamond Ge and orthorhombic S₈.", "The MnS in the mixture lies 45 meV per atom below its usual form, which is in space group Fm-3m (COD 9008675).", "The relaxed crystal is itself among the listed phases, and the Materials Project or the COD lists a sample in its space group.", "The band gap is indirect, from Γ to a point near k = (0.11, 0, 0.42). The least direct gap lies at Γ. Here k is in the reciprocal axes of the conventional cell.", "Without a U, the gap in r²SCAN of a compound with moments on an open d shell can be several times too narrow."]}, "run_times": {"relaxation_and_ground_state": ["The learned potential PET-OMat, first guess at the structure, which DFT may not use (28 atoms): 9 s on 4 vCPUs (AMD EPYC).", "r²SCAN single point, 2 runs (28 atoms, spin-polarised): 36 s (18 k-points) and 41 s (16 k-points) on 4 vCPUs (AMD EPYC).", "r²SCAN single point, 42 runs (spin-polarised): from 9 s (28 atoms, 36 k-points, light settings) to 34 s (28 atoms, 96 k-points) on 16 vCPUs, summing to 13 min.", "r²SCAN relaxation, 3 runs (28 atoms, spin-polarised): from 19 s (18 k-points, 5 steps) to 29 s (36 k-points, 5 steps) on 16 vCPUs (AMD EPYC), summing to 70 s.", "r²SCAN single point with band energies, 4 runs (28 atoms, 90 k-points, spin-polarised): from 23 s (bands at 13 k-points) to 61 s (bands at 80 k-points) on 16 vCPUs (AMD EPYC), summing to 2.5 min.", "Together these used 4.6 vCPU-hours."]}}